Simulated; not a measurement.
{"formula": "Ni2RhGa3", "space_group": "P4/mmm", "property": "relaxed structure and formation energy", "method": {"name": "r²SCAN", "program": "dft", "known_error": "On alloys and other crystals with few anions or none in our tests, it missed measured formation enthalpies by 0.05 eV per atom and volumes by 1.5% on average. Its competing phases and elements may have used any of our builds. Put on one zero, their energies agreed within 0.13 meV per atom in nine of ten, but about one magnetic run in fifty ended in another state."}, "notes": ["A learned potential took the relaxation's first steps, and DFT finished it. No distortion of lower symmetry was looked for, except any that an order of spins or orbitals brings, so the crystal may be unstable against one.", "The hull is built from a list of measured and predicted phases of these elements, in the same method. Most of those were relaxed by a learned potential and then loosely by DFT, which in a few left the potential's cell as it was.", "In our tests the cohesive energies of 22 transition metals missed by 0.4 eV per atom on average, and a compound carries its elements' errors in proportion.", "The states at the Fermi level are averaged over about 0.1 eV.", "A label such as Ga1 counts that element's sites, in the structure's order.", "The formation energy is relative to ferromagnetic fcc Ni, fcc Rh and α-Ga.", "Our list of phases has no other structure of this formula, so none was compared."], "structure": {"cell": {"a": 2.921, "c": 8.774}, "sites": [["Ni", "2g", 0, 0, 0.3378], ["Rh", "1a", 0, 0, 0], ["Ga", "1d", 0.5, 0.5, 0.5], ["Ga", "2h", 0.5, 0.5, 0.1791]], "relaxed_in": "r²SCAN", "before_relaxation": {"source": "a calculated one from the Alexandria database", "space_group": "P4/mmm", "cell": {"a": 2.974, "c": 8.806}, "sites": [["Ni", "2g", 0, 0, 0.3382], ["Rh", "1a", 0, 0, 0], ["Ga", "1d", 0.5, 0.5, 0.5], ["Ga", "2h", 0.5, 0.5, 0.1793]]}}, "values": {"formation_energy_eV_per_atom": -0.469, "energy_above_hull_meV_per_atom": 41, "cohesive_energy_eV_per_atom": 4.35, "band_gap_eV": 0.0, "states_at_fermi_level_per_eV_per_atom": 0.34, "unenhanced_sommerfeld_coefficient_mJ_per_K2_per_mol_of_atoms": 0.79, "density_g_per_cm3": 9.53, "volume_Å3_per_atom": 12.47, "magnetic_order": "none", "dimensions_of_bonding": 3, "is_polar": false, "nearest_neighbours_Å": {"Ni–Ga": 2.49, "Rh–Ga": 2.6}, "neighbours": {"Ni": "8 Ga (4 at 2.49 and 4 at 2.51 Å), 5 Ni (1 at 2.85 and 4 at 2.92 Å) and 1 Rh at 2.96 Å", "Rh": "8 Ga at 2.60 Å, 4 Rh at 2.92 Å and 2 Ni at 2.96 Å", "Ga1": "8 Ni at 2.51 Å and 6 Ga (2 at 2.82 and 4 at 2.92 Å)", "Ga2": "4 Ni at 2.49 Å, 4 Rh at 2.60 Å and 5 Ga (1 at 2.82 and 4 at 2.92 Å)"}, "lowest_mixture_of_other_formulas": [{"formula": "NiGa", "space_group": "P6/mmm", "share_of_atoms": 0.667, "formation_energy_eV_per_atom": -0.402, "structure_is_by_analogy": true}, {"formula": "RhGa", "space_group": "Pm-3m", "share_of_atoms": 0.333, "formation_energy_eV_per_atom": -0.727, "structure_is_from": "the Materials Project"}], "energy_above_that_mixture_meV_per_atom": 41}, "notes_on_the_results": {"notes": ["The NiGa in the mixture lies 41 meV per atom below a measured form, which is in space group Pm-3m (COD 1523760).", "No lower state came from starting with parallel or opposed spins."]}, "run_times": {"relaxation_and_ground_state": ["The learned potential PET-OMat, first guess at the structure, which DFT may not use (6 atoms): 9 s on 4 vCPUs (AMD EPYC).", "r²SCAN single point, 12 runs: from 6 s (6 atoms, 432 k-points, light settings) to 26 s (12 atoms, 200 k-points, spin-polarised, light settings) on 4 vCPUs (AMD EPYC), summing to 2.6 min.", "r²SCAN relaxation (6 atoms, 486 k-points, 7 steps): 15 s on 4 vCPUs (AMD EPYC).", "r²SCAN relaxation (6 atoms, 1,152 k-points, 5 steps): 8 s on 16 vCPUs (AMD EPYC).", "r²SCAN single point with band energies (6 atoms, 588 k-points, bands at 256 k-points): 17 s on 4 vCPUs (AMD EPYC).", "Together these used 15 vCPU-minutes."]}}